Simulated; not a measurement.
{"formula": "Pd2Cu2Zn3", "space_group": "C2/m", "property": "relaxed structure and formation energy", "method": {"name": "r²SCAN", "program": "dft", "known_error": "On alloys and other crystals with few anions or none in our tests, it missed measured formation enthalpies by 0.05 eV per atom and volumes by 1.5% on average. Its competing phases and elements may have used any of our builds. Put on one zero, their energies agreed within 0.13 meV per atom in nine of ten, but about one magnetic run in fifty ended in another state."}, "notes": ["A learned potential took the relaxation's first steps, and DFT finished it. No distortion of lower symmetry was looked for, except any that an order of spins or orbitals brings, so the crystal may be unstable against one.", "The hull is built from a list of measured and predicted phases of these elements, in the same method. Most of those were relaxed by a learned potential and then loosely by DFT, which in a few left the potential's cell as it was.", "In our tests the cohesive energies of 22 transition metals missed by 0.4 eV per atom on average, and a compound carries its elements' errors in proportion.", "The states at the Fermi level are averaged over about 0.1 eV.", "A label such as Zn1 counts that element's sites, in the structure's order.", "The formation energy is relative to fcc Pd (ferromagnetic in r²SCAN, unlike the real metal; the moments lower that metal by about 10 meV per Pd atom), fcc Cu and hcp Zn.", "Our list of phases has no other structure of this formula, so none was compared."], "structure": {"cell": {"a": 7.722, "b": 3.953, "c": 6.294, "beta": 104.92}, "sites": [["Pd", "4i", 0.292, 0, 0.8525], ["Cu", "4i", 0.1377, 0, 0.4235], ["Zn", "2a", 0, 0, 0], ["Zn", "4i", 0.4215, 0, 0.2948]], "relaxed_in": "r²SCAN", "before_relaxation": {"source": "a calculated one from the Alexandria database", "space_group": "C2/m", "cell": {"a": 7.86, "b": 3.996, "c": 6.368, "beta": 104.24}, "sites": [["Pd", "4i", 0.2921, 0, 0.8523], ["Cu", "4i", 0.1385, 0, 0.4246], ["Zn", "2a", 0, 0, 0], ["Zn", "4i", 0.4212, 0, 0.2941]]}}, "values": {"formation_energy_eV_per_atom": -0.335, "energy_above_hull_meV_per_atom": 42, "cohesive_energy_eV_per_atom": 3.25, "band_gap_eV": 0.0, "states_at_fermi_level_per_eV_per_atom": 0.26, "unenhanced_sommerfeld_coefficient_mJ_per_K2_per_mol_of_atoms": 0.61, "density_g_per_cm3": 9.59, "volume_Å3_per_atom": 13.26, "magnetic_order": "none", "dimensions_of_bonding": 3, "is_polar": false, "nearest_neighbours_Å": {"Cu–Zn": 2.52, "Pd–Zn": 2.57}, "neighbours": {"Pd": "7 Zn at 2.57 to 2.70 Å, 3 Cu (1 at 2.66 and 2 at 2.78 Å) and 2 Pd at 2.90 Å", "Cu": "6 Zn at 2.52 to 2.77 Å, 3 Cu (1 at 2.55 and 2 at 2.64 Å) and 3 Pd (1 at 2.66 and 2 at 2.78 Å) [cuboctahedron]", "Zn1": "6 Pd (4 at 2.57 and 2 at 2.65 Å), 2 Cu at 2.60 Å and 4 Zn at 2.88 Å", "Zn2": "5 Cu (1 at 2.52, 2 at 2.58 and 2 at 2.77 Å), 3 Zn (1 at 2.56 and 2 at 2.88 Å) and 4 Pd (2 at 2.59, 1 at 2.61 and 1 at 2.70 Å)"}, "lowest_mixture_of_other_formulas": [{"formula": "PdZn", "space_group": "P4/mmm", "share_of_atoms": 0.571, "formation_energy_eV_per_atom": -0.596, "structure_is_from": "the Materials Project"}, {"formula": "Cu3Zn", "space_group": "Pm-3m", "share_of_atoms": 0.331, "formation_energy_eV_per_atom": -0.076, "structure_is_by_analogy": true}, {"formula": "Cu5Zn8", "space_group": "I-43m", "share_of_atoms": 0.098, "formation_energy_eV_per_atom": -0.126, "structure_is_from": "the Materials Project"}], "energy_above_that_mixture_meV_per_atom": 42}, "notes_on_the_results": {"notes": ["No lower state came from starting with parallel spins."]}, "run_times": {"relaxation_and_ground_state": ["The learned potential PET-MAD, first guess at the structure, which DFT may not use (7 atoms): 9 s on 4 vCPUs (AMD EPYC).", "r²SCAN single point, 4 runs (7 atoms): from 10 s (98 k-points, spin-polarised) to 21 s (405 k-points, spin-polarised, light settings) on 4 vCPUs (AMD EPYC), summing to 55 s.", "r²SCAN single point (7 atoms, 1,008 k-points): 8 s on 16 vCPUs (AMD EPYC).", "r²SCAN relaxation, 2 runs (7 atoms): 13 s (400 k-points, 7 steps) and 20 s (1,008 k-points, 9 steps) on 16 vCPUs (AMD EPYC).", "r²SCAN single point with band energies (7 atoms, 480 k-points, bands at 642 k-points): 16 s on 16 vCPUs (AMD EPYC).", "Together these used 19 vCPU-minutes."]}}